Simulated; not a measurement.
{"formula": "PrSF", "space_group": "P4/nmm", "property": "Seebeck coefficient against doping and temperature", "of": {"carriers": "holes"}, "method": {"name": "Boltzmann equation at a constant relaxation time, on HSE06's bands without spin–orbit coupling, as our own script fitted them to its levels and r²SCAN's", "program": "Our DFT code and BoltzTraP2 26.3.1", "known_error": "In our only tests with gaps over 1 eV in r²SCAN, on three oxides and TiCoSb, whose gaps reach 2.2 eV, it fell short of all 14 measured coefficients, typically by a third. Those tests were with spin–orbit coupling."}, "notes": ["BoltzTraP2 interpolated the bands from 246 k-points that symmetry leaves distinct, and misses further points near the edges by about 3 meV.", "Each mass is that of one parabolic band with as many holes and the same conductivity or Seebeck coefficient.", "While one sign of carrier conducts, the coefficient depends on how the relaxation time changes with energy, and not on its length. The second set of values has scattering in proportion to the density of states, which in doped crystals missed measurements by more, nearly always falling short, and sometimes had the wrong sign.", "Doping only moves the Fermi level in the static crystal's bands, which is crude at 10²¹ per cm³. Phonon drag and polarons are left out, and whether the crystal can be so doped or so heated isn't calculated.", "The remaining notes are on the crystal's structure and ground state.", "Pr is calculated as trivalent, with its 4f electrons held in the core, so their moment and levels are left out. Its PAW file is pslibrary's, regenerated with an added f projector that was set by agreement with VASP.", "Pr's filled 4f level can really lie above the anions' bands, and narrow the gap greatly.", "The gap in r²SCAN is typically 20 to 30% too narrow, by our tests."], "caution": "Some of these results are doubtful; see the notes after them.", "values": {"net_doping_per_cm3": [1e+18, 1e+19, 1e+20, 1e+21], "seebeck_coefficient_microvolt_per_K": {"300 K": [578, 380, 186, 49], "600 K": [657, 459, 264, 105], "900 K": [717, 519, 324, 151]}, "seebeck_coefficient_with_scattering_by_density_of_states_microvolt_per_K": {"300 K": [533, 336, 150, -14], "600 K": [604, 405, 209, 35], "900 K": [652, 454, 257, 80]}, "seebeck_coefficient_by_axis_microvolt_per_K": {"a": {"300 K": [578, 380, 186, 43], "600 K": [654, 456, 260, 100], "900 K": [713, 515, 319, 148]}, "c": {"300 K": [561, 365, 195, 135], "600 K": [753, 555, 365, 176], "900 K": [794, 595, 397, 192]}}, "conductivity_over_relaxation_time_1e18_per_ohm_m_s": {"300 K": [0.051, 0.52, 5.2, 34], "600 K": [0.043, 0.43, 4.2, 31], "900 K": [0.035, 0.35, 3.4, 28]}, "conductivity_over_relaxation_time_by_axis_1e18_per_ohm_m_s": {"a": {"300 K": [0.075, 0.75, 7.6, 47], "600 K": [0.063, 0.63, 6.1, 43], "900 K": [0.05, 0.5, 4.8, 38]}, "c": {"300 K": [0.0037, 0.037, 0.33, 6.5], "600 K": [0.0046, 0.046, 0.47, 6.8], "900 K": [0.0057, 0.057, 0.58, 6.6]}}, "fermi_level_below_the_valence_band_top_eV": {"300 K": [-0.11, -0.05, 0.02, 0.17], "600 K": [-0.28, -0.16, -0.03, 0.14], "900 K": [-0.47, -0.29, -0.11, 0.11]}, "conductivity_mass_in_electron_masses": {"300 K": [0.55, 0.55, 0.54, 0.84], "600 K": [0.65, 0.65, 0.67, 0.91], "900 K": [0.81, 0.81, 0.83, 1.0]}, "seebeck_mass_in_electron_masses": {"300 K": [1.9, 1.9, 1.8, 1.7], "600 K": [1.8, 1.8, 1.8, 1.9], "900 K": [1.9, 1.9, 1.9, 2.1]}, "highest_power_factor_over_relaxation_time_1e10_W_per_m_K2_s": {"300 K": 18, "600 K": 37, "900 K": 64}, "doping_at_that_power_factor_per_cm3": {"300 K": 1e+20, "600 K": 4e+20, "900 K": 1e+21}, "seebeck_coefficient_at_that_power_factor_microvolt_per_K": {"300 K": 164, "600 K": 162, "900 K": 151}, "gap_of_these_bands_eV": 2.18}, "structure": {"origin_choice": 2, "cell": {"a": 3.988, "c": 6.969}, "sites": [["Pr", "2c", 0.25, 0.25, 0.2285], ["S", "2c", 0.25, 0.25, 0.6495], ["F", "2a", 0.75, 0.25, 0]], "relaxed_in": "r²SCAN", "starting_structure": "a measured one from the Crystallography Open Database"}, "ground_state": {"method": "r²SCAN", "program": "our DFT code", "energy_above_hull_meV_per_atom": 0, "magnetic_order_without_4f_moments": "none"}, "notes_on_the_results": {"notes": ["The bands are r²SCAN's, corrected by a fit to HSE06's own levels at 80 k-points. Near the edges the fit misses a point that is left out of it by about 11 meV, on average.", "The bands have a gap of 2.18 eV, against a gap of 1.68 eV in r²SCAN. The 4f electrons of Pr are held in the core. That leaves out their moments, which would scatter the carriers, and their levels, which may lie in the gap and trap them.", "Within 0.3 eV of their top, the valence bands have maxima at Γ (one valley, shared by 2 bands).", "These bands leave out spin–orbit coupling, which our DFT code can't give with the PAW files that we made to hold 4f in the core. It would change the coefficient wherever it splits or moves a band's edge, and may well split the holes', which several bands share. In VASP's r²SCAN, the bands have a gap of 1.62 eV with it, and a gap of 1.69 eV without.", "The values without an axis are for grains of all orientations side by side. It can conduct under 5% as well along c as it does at best, so the coefficient there is of little use.", "The highest power factor is sought among the dopings of 10¹⁷ to 10²¹ per cm³ that give the coefficient the carriers' own sign, and leave the Fermi level within 0.5 eV of the gap. At 900 K it is still rising at one of those limits."]}, "run_times": {"this_property": ["Our DFT code, r²SCAN single point with band energies, 8 runs (6 atoms, 96 k-points): from 5 s (bands at 12 k-points) to 9 s (bands at 50 k-points) on 4 vCPUs (AMD EPYC), summing to 56 s.", "Gaussian-process model of a hybrid's correction to the bands, 4 runs: 1 to 2 s each on 4 vCPUs (AMD EPYC), summing to 6 s.", "Our DFT code, HSE06 single point with band energies, 3 runs (6 atoms, 75 k-points, light settings): from 72 s (bands at 20 k-points) to 2.3 min (bands at 28 k-points) on 16 vCPUs (AMD EPYC), summing to 5.0 min.", "BoltzTraP2, band interpolation and Boltzmann transport (6 atoms, 5 bands, 246 irreducible k-points): 14 s on 4 vCPUs (AMD EPYC).", "BoltzTraP2, band interpolation and search for valleys (6 atoms, 5 bands, 246 irreducible k-points): 13 s on 4 vCPUs (AMD EPYC).", "Together these used 86 vCPU-minutes."]}}